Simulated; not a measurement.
{"formula": "Ga2S3", "space_group": "P6_1", "property": "point defect", "of": {"defect": "Mg on Ga's site", "site": ["Ga", "6a", 0.0055, 0.3316, 0]}, "method": {"name": "HSE06 supercell at one k-point, with the atoms held where r²SCAN left them after a search in PBEsol, and corrected for its size", "program": "VASP 6.6.1, with our DFT code for the band gap and the permittivities, and pydefect 0.10.1 for the correction", "known_error": "Only two deep acceptors' levels were checked, which were 0.06 and 0.13 eV deeper than measured; it binds localised holes less deeply than our study in r²SCAN, by up to 2 eV in the widest gaps."}, "notes": ["Charges from +1 to −1 were calculated, in a supercell of 90 atoms whose images lie 11.2 Å apart. There, at one mean-value k-point, away from Γ, VASP relaxed twelve defect structures with PBEsol, and then, with r²SCAN, the best at each charge that the defect held. A relaxation stops, often at its first step in the second functional, once it is predicted to gain under 4 meV more in the first or 8 meV in the second, and that gain is counted. One that runs out of steps may have up to 50 meV left. The size correction (after Kumagai and Oba) uses a static permittivity of 8.5 to 10.9 by axis. Of two sites it is on the one that is lowest at a charge of −1, by 0.02 eV in PBEsol. Its other charges were started only there, and on another site its levels may differ.", "This Mg has no valence electron left to give once the defect's charge is −1, so at +1 the further holes are on the host's atoms. Only the nearest neighbours are listed, so longer bonds may be left out.", "The remaining notes are on the crystal's structure and ground state.", "The gap in r²SCAN is typically 20 to 30% too narrow, by our tests."], "caution": "Some of these results are doubtful; see the notes after them.", "structure": {"cell": {"a": 6.477, "c": 18.14}, "sites": [["Ga", "6a", 0.0055, 0.3316, 0], ["Ga", "6a", 0.0183, 0.364, 0.6636], ["S", "6a", 0.0014, 0.3457, 0.872], ["S", "6a", 0.0149, 0.3337, 0.5363], ["S", "6a", 0.0138, 0.6744, 0.7113]], "relaxed_in": "r²SCAN", "starting_structure": "a calculated one from the Materials Cloud three-dimensional crystals database, as copied in the data set Massive Atomic Diversity"}, "values": {"host_band_gap_eV": 2.93, "stable_charges": [1, -1], "further_charges_may_be_stable": true, "transition_levels": [{"charges": "+1/-1", "above_valence_band_eV": 0.67, "below_conduction_band_eV": 2.25}]}, "ground_state": {"method": "r²SCAN", "program": "our DFT code", "energy_above_hull_meV_per_atom": 0, "magnetic_order": "none"}, "notes_on_the_results": {"notes": ["VASP then ran HSE06 on four of the defect's structures and on the perfect cell, with the atoms held. Those are the states that were stable in r²SCAN or might become so, and the hybrid hasn't tested any other charge. The valence-band top is the perfect cell's highest level, moved by r²SCAN's step from its k-point to the true top, and the gap of 2.9 eV is HSE06's by our DFT code.", "As the Fermi level rises through the gap, the defect's charge goes from +1 to −1. (+1/−1) lies 0.67 eV above the valence-band top and 2.25 eV below the conduction-band bottom. It takes more than one electron at once, but there the charge 0 lies 0.05 eV higher, so near that a negative U isn't shown.", "Counting from the valence-band top, the study from r²SCAN's energies, in the same gap, has (+1/0) unsettled at 0.31 eV; (0/−1) at 0.84 eV. That study's energy at a charge of 0 isn't plain r²SCAN's, whose self-interaction tends to spread a carrier. The trapped hole's energy is taken from its orbital, as calculated in the same structure without that carrier.", "At a charge of −1, it has 4 S at 2.33 to 2.45 Å, where Ga had 4 S at 2.20 to 2.33 Å. At a charge of +1, it has 5 S at 2.41 to 2.88 Å, where Ga had 4 S at 2.20 to 2.33 Å, and lies 0.3 Å off the site, and one S atom has moved 1.1 Å off its site, and two S have formed a bond of 2.11 Å.", "With self-interaction taken out, the study in r²SCAN traps a hole 0.84 eV from the valence-band top, at a charge of 0. Methods can differ by half an eV or more on such a carrier, even on one structure.", "HSE06 often makes so wide a gap too narrow, by a few tenths of an eV or, in the widest, by over 2 eV, so levels may lie further from one edge or both than is given, and one just inside the true gap may be missed."]}, "run_times": {"this_property": ["Our DFT code, r²SCAN single point (30 atoms, 32 k-points): 25 s on 4 vCPUs (AMD EPYC).", "Our DFT code, HSE06 single point with band energies (30 atoms, 32 k-points, bands at 2 k-points): 3.2 min on 32 vCPUs (AMD EPYC).", "Our DFT code, r²SCAN single point with band energies (30 atoms, 50 k-points, bands at 4 k-points): 13 s on 16 vCPUs (AMD EPYC).", "Our DFT code, r²SCAN DFPT Γ-point phonons, permittivity and Born charges with their ground state (30 atoms, 50 k-points, further k-points of its own for the field's response): 4.8 min on 16 vCPUs (AMD EPYC).", "pydefect, finite-size charge corrections, 20 runs: 2 to 3 s each on 4 vCPUs, summing to 48 s.", "Its runs, timed or not, include those on the perfect crystal, and the semilocal search for the defect's structures."]}}